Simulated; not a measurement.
{"formula": "Cu3GeO4", "space_group": "Cm", "property": "magnetic moments under pressure", "method": {"name": "r²SCAN, from cells of slightly less and more volume with the shape and atoms relaxed, at 0 K", "program": "dft", "known_error": "In our tests of r²SCAN on three strongly magnetic metals, the net moment's fall with pressure was within 12% of the measured one in two of them, but three times too small in YFe₂, and in 29 crystals whose d ln m/d ln V was 1 or more, another meta-GGA found no magnetic order in half, and typically differed by a factor of two in the rest."}, "notes": ["The remaining notes are on the crystal's structure and ground state.", "r²SCAN binds monovalent Cu in oxides too weakly against divalent Cu and the metal, by about 0.1 eV for each Cu atom in our test against measurement. So it makes Cu₂O unstable against CuO and Cu, though the real one is stable.", "Without a U, r²SCAN can turn an insulating oxide or halide with moments into a metal.", "r²SCAN can give a metal moments that are too large, or that the real one lacks, and can choose the wrong order."], "caution": "The crystal's structure or ground state is in some doubt; see the notes after the results.", "values": {"log_moment_slope_with_log_volume": 0.04, "hydrostatic_bulk_modulus_GPa": 81.1}, "structure": {"cell": {"a": 6.321, "b": 6.408, "c": 5.472, "beta": 122.81}, "sites": [["Cu", "2a", 0, 0, 0], ["Cu", "4b", 0.0251, 0.2224, 0.6063], ["Ge", "2a", 0.5724, 0, 0.1437], ["O", "2a", 0.4825, 0, 0.396], ["O", "2a", 0.908, 0, 0.3141], ["O", "4b", 0.449, 0.2143, 0.9039]], "relaxed_in": "r²SCAN", "starting_structure": "a guess, made by putting other elements into a known structure and scaling its cell"}, "ground_state": {"method": "r²SCAN", "program": "dft", "energy_above_hull_meV_per_atom": 122, "magnetic_order": "ferromagnetic", "kind_of_order_is_decided_in_this_method": false}, "notes_on_the_results": {"notes": ["With 2% less and more volume (steps of 0.02 in ln V), and the shape and atoms relaxed, in the same magnetic order, the pressure changes by +1.82 and −1.42 GPa, which is a bulk modulus of 81.1 GPa. Each 1% of volume changes a by 0.72%, b by 0.06% and c by 0.11%, and the angles too.", "The integral of the spin density's size, which is 0.15 μB per atom, changes by −0.11% when squeezed and by +0.05% when stretched, so d ln m/d ln V is 0.04. The net moment doesn't change.", "The remaining notes are on the crystal's structure and ground state.", "The crystal's relaxation began in space group I-42m with 8 atoms in the primitive cell, and didn't keep that symmetry.", "The magnetic order is undecided, since the lowest states are too close to rank with confidence."]}, "run_times": {"this_property": ["r²SCAN relaxation in a fixed cell, 9 runs (16 atoms, 480 k-points, spin-polarised): from 96 s (2 steps) to 4.2 min (5 steps) on 16 vCPUs (AMD EPYC), summing to 24 min."]}}